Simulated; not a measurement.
{"formula": "Tl2TeBr6", "space_group": "P4/mnc", "property": "relaxed structure and ground state", "method": {"name": "MS2", "program": "VASP 6.6.1", "in_general": "The crystal is relaxed with density functional theory in VASP, a plane-wave PAW code, using MS2, a meta-GGA functional, with spin. DFT starts from a learned potential's guess (PET-MAD or PET-OMat) where that lies near the starting structure, and from the starting structure too where the guess goes far. A few collinear magnetic orders are tried wherever a moment survives, and the relaxation keeps the starting symmetry unless such an order lowers it. All this is at 0 K, for perfectly ordered crystals, without zero-point energy, spin–orbit coupling, a Hubbard U or long-range dispersion forces. VASP gives the energies, forces and stresses, and our own optimiser moves the atoms and the cell, with the stress corrected for the finite cutoff. In our tests, runs on one structure settled in states up to 0.17 eV per atom apart, and volumes were up to 8% too small.", "caveats": ["Spin–orbit coupling, which is left out, may narrow this gap. In our tests on 202 insulators with thallium, pooled over methods from PBE and r²SCAN to hybrids and G₀W₀, it took 0.15 eV off the gap in the median, and up to 1.0."]}, "values": {"volume_Å3_per_atom": 33.69, "density_g_per_cm3": 5.56, "formation_energy_eV_per_atom": -0.587, "band_gap_eV": 2.26, "least_direct_gap_eV": 2.45, "magnetic_order": "none"}, "structure": {"cell": {"a": 7.394, "c": 11.093}, "sites": [["Tl", "4d", 0, 0.5, 0.25], ["Te", "2a", 0, 0, 0], ["Br", "4e", 0, 0, 0.2446], ["Br", "8h", 0.1978, 0.3076, 0]], "relaxed_in": "MS2", "starting_structure": "a measured one from the Crystallography Open Database", "before_relaxation": {"space_group": "P4/mnc", "cell": {"a": 7.468, "c": 10.682}, "sites": [["Tl", "4d", 0, 0.5, 0.25], ["Te", "2a", 0, 0, 0], ["Br", "4e", 0, 0, 0.255], ["Br", "8h", 0.2292, 0.2883, 0]]}}, "measured": ["Measured at an unlisted temperature: a = 7.468 Å and c = 10.682 Å (Journal of Alloys and Compounds 367, 115, 2004; COD 1533512). The relaxed volume is 1.8% larger. In the measured cell, the relaxed fractional coordinates put every atom within 0.28 Å of its measured place."], "notes_on_the_results": {"notes": ["Relaxed Tl₂TeBr₆: space group P4/mnc, 18 atoms in the primitive cell, 33.69 Å³ per atom, 5.56 g/cm³", "Neighbours: Tl has 8 Br (4 at 3.44 and 4 at 3.70 Å) [distorted TlBr₈ cube; 4 more Br at 4.23 Å]. Te has 6 Br (4 at 2.70 and 2 at 2.71 Å) [TeBr₆ octahedron]. Br1 has 1 Te at 2.71 Å and 4 Tl at 3.70 Å. Br2 has 1 Te at 2.70 Å and 2 Tl at 3.44 Å.", "DFT ends in this structure both from the starting structure and from a learned potential's guess.", "Formation energy: −0.587 eV per atom, from hcp Tl (space group P6_3/mmc), trigonal Te (space group P3_121) and solid Br₂ (space group Cmce).", "Magnetism: no moments survive from a start with parallel spins.", "Band gap (MS2): 2.26 eV, indirect, from Γ to R. The least direct gap is 2.45 eV, at R. Spin–orbit coupling, which is left out, may narrow this gap. In our tests on 202 insulators with thallium, pooled over methods from PBE and r²SCAN to hybrids and G₀W₀, it took 0.15 eV off the gap in the median, and up to 1.0."]}, "run_times": {"this_calculation": ["VASP, MS2 single point, 2 runs (18 atoms, 8 k-points, spin-polarised, light settings): 5.0 to 5.7 min each on 4 vCPUs (AMD EPYC).", "The learned potential PET-OMat, finite-difference Hessian to precondition DFT's relaxation, 3 runs (18 atoms): 11 to 12 s each on 4 vCPUs (AMD EPYC), summing to 34 s.", "VASP, MS2 relaxation, 3 runs (18 atoms): from 5.2 min (8 k-points, 4 steps) to 7.3 min (36 k-points, 3 steps) on 16 vCPUs (AMD EPYC), summing to 20 min.", "VASP, MS2 single point with band energies (18 atoms, 18 k-points, bands at 81 k-points): 13 min on 16 vCPUs (AMD EPYC).", "Together these used 9.5 vCPU-hours."]}}